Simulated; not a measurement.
{"formula": "Li2Ba2SbAs", "space_group": "P-6m2", "property": "point defect", "of": {"defect": "C on Sb's site"}, "method": {"name": "r²SCAN+rVV10 supercell at one k-point, searched from several starting structures in PBEsol, corrected for its size, and set against HSE06's band edges", "program": "VASP 6.6.1, with our DFT code for the band edges and the permittivity, and pydefect 0.10.1 for the correction", "known_error": "Twenty-four acceptors' levels were 0.26 eV from measured ones on average, and mostly too deep; formation energies were 0.5 eV off for Schottky and Frenkel pairs, nearly all in halides, and a like calculation of neutral oxygen vacancies was 0.8 eV off."}, "notes": ["Charges from +3 to −1 were calculated, in a supercell of 48 atoms whose images lie 9.5 Å apart. There, at one mean-value k-point, away from Γ, VASP relaxed 19 defect structures with PBEsol, and then, with r²SCAN+rVV10, the best at each charge that the defect held. A relaxation stops, often at its first step in the second functional, once it is predicted to gain under 4 meV more in the first or 8 meV in the second, and that gain is counted. One that runs out of steps may have up to 50 meV left. The size correction (after Kumagai and Oba) uses a static permittivity of 17 to 29 by axis.", "The remaining notes are on the crystal's structure and ground state.", "Without spin–orbit coupling, a narrow gap in r²SCAN+rVV10 of a compound of Sb, Te, Hg or Tl can be too wide as well as too narrow.", "With spin–orbit coupling a gap in r²SCAN+rVV10 is usually too narrow, so it needn't be nearer the real one than the gap without."], "caution": "Some of these results are doubtful; see the notes after them.", "values": {"host_band_gap_eV": 1.34, "stable_charges": [1, 0, -1], "transition_levels": [{"charges": "+1/0", "above_valence_band_eV": 0.19, "below_conduction_band_eV": 1.15}, {"charges": "0/-1", "above_valence_band_eV": 0.68, "below_conduction_band_eV": 0.66}], "formation_energy_with_fermi_level_at_valence_band_top_eV": {"+1": 2.56, "0": 2.75, "-1": 3.43}, "formation_energy_with_fermi_level_in_mid_gap_eV": 2.75, "growth_for_these_energies": {"favours_the_defect": "most", "chemical_potentials_from_elements_at_0_K_eV": {"C": -0.24, "Sb": -3.44}, "in_equilibrium_with": ["the phases into which the crystal would decompose, in its place", "elemental Ba", "elemental Li", "solid LiBaSb from the Materials Project", "solid Ba₂C₃ from our own calculations"]}, "unpaired_electrons": {"+1": 2, "0": 1, "-1": 0}, "capture_of_a_carrier": {"charge_before": -1, "captures": "hole", "zero_phonon_line_eV": 0.68, "relaxation_energy_eV": 0.39, "mean_phonon_energy_meV": 25, "huang_rhys_factor": 15.6, "classical_barrier_to_nonradiative_capture_eV": 0.05, "emission_peak_if_radiative_eV": null, "emission_width_at_300_K_eV": null}}, "structure": {"cell": {"a": 4.76, "c": 8.955}, "sites": [["Li", "1a", 0, 0, 0], ["Li", "1d", "1/3", "2/3", 0.5], ["Ba", "2i", "2/3", "1/3", 0.2402], ["Sb", "1b", 0, 0, 0.5], ["As", "1c", "1/3", "2/3", 0]], "relaxed_in": "r²SCAN+rVV10", "starting_structure": "a calculated one from the Open Quantum Materials Database"}, "ground_state": {"method": "r²SCAN+rVV10", "program": "our DFT code", "energy_above_hull_meV_per_atom": 14, "magnetic_order": "none"}, "notes_on_the_results": {"notes": ["Aligned by the mean electrostatic potential, HSE06's valence-band top lies 0.20 eV below r²SCAN+rVV10's, and its conduction-band bottom 0.12 eV above r²SCAN+rVV10's, whose gap is 1.03 eV with the supercell's settings. These values leave out spin–orbit coupling, which narrows the ground state's gap by 0.16 eV. Unless it is said below, a deep level stays put while those edges move, so its depth changes by that edge's shift.", "At a charge of −1, it has 3 Li at 2.26 Å and 3 Ba at 2.97 Å, where Sb had 3 Li at 2.75 Å and 6 Ba at 3.60 Å (of which 3 Ba are now 4.07 to 4.19 Å away), and lies 0.7 Å off the site. At a charge of 0, with one unpaired electron and 73% of the atoms' spin on one C, it has 3 Li at 2.34 to 2.41 Å and 3 Ba at 2.85 to 3.29 Å, where Sb had 3 Li at 2.75 Å and 6 Ba at 3.60 Å (of which 3 Ba are now 4.04 to 4.19 Å away), and lies 0.6 Å off the site. At a charge of +1, with two unpaired electrons and 81% of the atoms' spin on one C, it has 3 Li at 2.40 to 2.52 Å and 3 Ba at 3.28 to 3.53 Å, where Sb had 3 Li at 2.75 Å and 6 Ba at 3.60 Å (of which 3 Ba are now 3.84 to 3.93 Å away), and lies 0.3 Å off the site.", "These energies put the crystal 14 meV per atom above its competing phases of other formulas, which is within the functional's error, so it is taken as level with them, which narrows the chemical potentials' range or fixes them.", "At a charge of −1 the defect can capture a hole from the valence-band top, which frees 0.68 eV. The atoms then move, by 3.5 amu^½ Å in mass-weighted distance, and give 0.39 eV to phonons, so the emission peaks at 0.29 eV. Of that relaxation, 0.12 eV is the correction for the cell's size, mostly for the ions' polarisation beyond it. The motion and its forces are only those within the cell. By the forces that set off that motion, the phonons' mean energy is 25 meV, and so the Huang–Rhys factor is 16. That makes the band 0.23 eV wide at half its height in the cold, and 0.35 eV at 300 K. The two states' parabolas cross 0.05 eV up, which is the classical barrier to capture without light. Any error in HSE06's gap passes into these energies. Stiff modes rule the phonons' mean energy, so the Huang–Rhys factor is a lower bound. By these energies so much of what the capture frees goes to phonons that it would hardly give light, so its peak and width are only for information. In our tests in GaN, this method's emission peaks were 0.15 to 0.9 eV too low.", "The level (+1/0) lies inside r²SCAN's own valence band, and would leave the gap if it moved with that edge to HSE06's. Each charge's spin was chosen at a k-point that splits degenerate levels, and in PBEsol unless another came close there, so a higher one may be the true one. Only the nearest neighbours are listed, so longer bonds may be left out."]}, "run_times": {"this_property": ["Our DFT code, r²SCAN single point, 2 runs (6 atoms): 8 s (75 k-points) and 16 s (320 k-points) on 4 vCPUs (Intel Xeon).", "Our DFT code, r²SCAN single point with band energies, 3 runs (6 atoms): from 9 s (75 k-points, bands at 18 k-points) to 17 s (75 k-points, bands at 56 k-points) on 4 vCPUs (Intel Xeon), summing to 39 s.", "Our DFT code, HSE06 single point with band energies (6 atoms, 108 k-points, bands at 1 k-point): 53 s on 16 vCPUs (Intel Xeon).", "Our DFT code, r²SCAN DFPT Γ-point phonons, permittivity and Born charges with their ground state (6 atoms, 196 k-points, further k-points of its own for the field's response): 49 s on 16 vCPUs (Intel Xeon).", "pydefect, finite-size charge corrections, 31 runs: 2 to 6 s each on 4 vCPUs, summing to 95 s.", "Its runs, timed or not, include those on the perfect crystal, and any on an element, but not those behind its hull of competing phases."]}}